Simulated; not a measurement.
{"material": "amorphous SiO₂/largely crystalline HfO₂ with an oxide layer of 50% La and 50% Na, at 10.9×10¹⁴ cations/cm²", "family": "thinner and thicker dipole layers between amorphous silica and largely crystalline hafnia", "design": {"dopant": "Na", "codopant": "La", "share": 50, "cations": 12}, "added_cations_1e14_per_cm2": {"La": 5.44, "Na": 5.44}, "method": "Learned potentials made this structure. NEP89 quenched the two films, and PET-MAD relaxed them, and then, with every mass set to 25 u, melted the middle of the stack at 5000 K, held it at 3200 K for 4.5 ps, cooled it to 1400 K in 9 ps and then to 100 K, and relaxed it. r²SCAN at 500 eV (PAW, Γ point, dipole correction) then relaxed it for up to 12 steps, towards 0.12 eV/Å. Atoms tagged 0 stayed where the potentials put them, and those tagged 2 moved as one body. The undoped stacks' and crystalline oxides' values were calculated beforehand in the DFT code, with the same PAW files. A threshold shift is the vacuum step of a blank, which is the same stack with a layer of HfO₂, less this stack's. The blank's layer has as many cations as this one. What HSE06 adds to the blank is taken from a blank with eight. No cell was tested for whether bonds still join the silica to the hafnia.", "check_against_measurements": "At this dose the method failed its check. With La, Al and Y, mean shifts from the blank were 0.37 V off, where predicting no shift gives 0.29, though the three came out in the measured order. From the stack with no layer, which wasn't the check's zero, they were 0.20 V off. The measured values were interpolated or scaled from other doses, and the other elements and quantities are unchecked at this one. Measured with La alone, in other stacks: −55 mV for each 10¹⁴/cm² (Suarez-Segovia et al., IEEE Electron Device Letters), and −0.35 V from a cap of unknown dose (Sato et al., VLSI Symposium 2008). No measured shift was compared for Na.", "limits": "There is no silicon channel, gate metal or fixed charge, and the layer was put at the interface by hand. The potentials have no explicit long-range electrostatics. PET-MAD's energies favour large dipoles more than r²SCAN's do, so it probably exaggerates differences between layers. The slab's free faces can set its gap. The melt's height is fixed by an assumed volume for each oxide, which the added thickness mostly repeats.", "note": "This is one small glass. Its step scatters from glass to glass by 0.6 to 1.2 V, depending on the layer, so only the mean of many is a prediction. A state's shares are as the DFT code divides it among the atoms, and another division would give other shares.", "zero_of_the_shifts": "The blank only adds HfO₂ to HfO₂, which should shift nothing, yet its vacuum step lies 0.41 ± 0.05 V from that of the stack with no layer, for an unknown cause. So the zero of these shifts is unsure by about that much, and those from the blank were mostly more negative than the measured ones.", "threshold_shift_of_all_cells_V": {"mean": -1.613, "standard_error": 0.081, "cells": 126, "mean_from_the_stack_with_no_layer": -1.198}, "r2SCAN": {"vacuum_step_hafnia_less_silica_eV": 0.288, "slab_gap_eV": 3.835, "highest_filled_state_shares": {"O": 0.94, "Si": 0.0, "Hf": 0.04, "La": 0.02, "Na": 0.0}, "lowest_empty_state_shares": {"O": 0.68, "Si": 0.23, "Hf": 0.0, "La": 0.01, "Na": 0.08}, "threshold_shift_V": -1.336, "largest_force_left_eV_per_angstrom": 0.082, "dopants": {"La": {"effective_coordination_number": 5.38, "oxygen_bond_angstrom": 2.449, "share_of_its_oxygens_on_Si": 0.38, "share_of_its_oxygens_on_Hf": 0.54}, "Na": {"effective_coordination_number": 3.79, "oxygen_bond_angstrom": 2.351, "share_of_its_oxygens_on_Si": 0.73, "share_of_its_oxygens_on_Hf": 0.19}}, "Si_O_Si_bridges": 43, "oxygens_on_one_Si": 10, "O_O_bonds": 0}, "structure_from_the_learned_potentials": {"cell_angstrom": [10.5, 10.5, 30.0], "elements": "O O Si O O Si O O O O Si Si O Si O O Si Si Si O Si O O O Si Si O O O O Si Si O O O O Si O O O O O Si O Si Si O Si O O O O Si O O O O O O O O Si O Si Si Si O O Si O O O O O Hf O O O O O O Hf Hf Hf Hf O Hf Hf O O O O O O O Hf O Hf O O O O O O Hf O Hf Hf O O Hf O Hf O O O O O Hf Hf Hf O O Hf O O O Hf O O O Hf Hf O O Hf O O O O Hf Hf O O La O O La O O Na O Na O La O Na O La O O Na Na Na La La O O", "tags": "100111001101111001110010100101000110100000010100001100010110011111110101211221212111122111112222212112211222112221221111111122221112212212112222111111111111111111111111", "positions_angstrom": [[1.408, 5.883, 11.472], [4.109, 6.675, 7.44], [1.584, 4.051, 7.963], [0.22, 3.633, 13.677], [9.191, 5.538, 11.32], [2.426, 4.702, 10.99], [2.352, 7.379, 5.686], [8.678, 5.124, 7.58], [5.05, 2.828, 9.466], [8.743, 3.501, 9.668], [1.629, 8.667, 6.407], [10.429, 6.33, 12.106], [7.04, 0.372, 12.22], [2.218, 0.739, 11.508], [8.609, 3.133, 12.229], [1.655, 8.47, 8.033], [7.398, 9.168, 8.496], [6.427, 9.975, 11.073], [3.168, 9.592, 13.772], [7.046, 8.12, 13.907], [3.836, 0.393, 6.264], [2.869, 3.189, 7.495], [5.721, 8.607, 11.605], [0.127, 3.354, 7.798], [5.632, 7.919, 13.147], [7.943, 5.652, 6.216], [7.91, 9.407, 5.396], [1.17, 1.77, 12.177], [6.96, 10.434, 7.576], [1.328, 9.932, 11.118], [5.672, 6.67, 7.859], [6.789, 10.482, 5.955], [5.194, 10.15, 5.714], [2.988, 1.318, 10.212], [5.324, 0.208, 10.067], [5.534, 3.272, 6.621], [0.732, 9.026, 12.406], [0.074, 8.82, 5.919], [6.182, 8.06, 8.555], [6.534, 6.389, 6.528], [7.602, 4.289, 5.343], [2.514, 9.981, 6.013], [3.943, 3.288, 6.265], [8.33, 4.479, 14.527], [9.007, 8.393, 6.122], [9.122, 3.298, 13.801], [3.984, 0.674, 7.87], [2.973, 6.073, 6.434], [8.116, 2.613, 7.246], [3.692, 1.853, 5.511], [2.573, 3.835, 12.371], [1.756, 4.17, 9.601], [9.042, 3.619, 8.094], [3.614, 4.779, 5.611], [7.008, 1.477, 5.31], [3.995, 5.011, 10.595], [8.846, 6.849, 5.569], [4.922, 6.524, 13.195], [2.311, 2.334, 14.647], [8.65, 8.45, 7.72], [5.913, 5.393, 8.827], [4.38, 1.328, 9.352], [3.27, 0.304, 12.672], [1.615, 2.887, 13.332], [8.281, 4.2, 11.064], [5.371, 4.376, 9.988], [10.409, 7.893, 11.546], [6.646, 4.374, 11.024], [7.038, 2.917, 6.08], [7.682, 9.596, 10.013], [1.665, 5.462, 7.185], [8.881, 1.858, 14.511], [0.453, 5.998, 24.683], [4.612, 9.806, 17.108], [2.752, 4.157, 20.442], [8.093, 7.739, 22.674], [5.373, 0.744, 22.87], [9.688, 5.802, 17.09], [8.137, 2.487, 24.629], [4.042, 9.542, 20.975], [0.448, 2.498, 24.688], [5.223, 9.634, 19.224], [2.715, 7.851, 20.598], [10.207, 5.971, 18.999], [2.964, 8.611, 16.973], [0.446, 9.501, 24.69], [6.845, 4.239, 24.256], [7.759, 7.763, 20.47], [9.267, 9.468, 21.047], [10.186, 2.376, 17.228], [3.688, 8.133, 18.851], [6.702, 5.987, 20.381], [8.093, 4.236, 22.671], [8.137, 9.484, 24.635], [5.372, 4.244, 22.866], [1.595, 7.749, 24.26], [0.122, 0.746, 22.872], [2.586, 0.804, 20.542], [2.843, 7.755, 22.674], [4.039, 2.515, 21.067], [0.996, 9.134, 17.395], [8.093, 0.736, 22.676], [5.372, 7.747, 22.868], [9.298, 2.379, 20.964], [5.361, 2.459, 19.482], [0.12, 7.748, 22.874], [4.257, 2.494, 23.155], [6.844, 7.739, 24.259], [6.588, 3.873, 18.699], [3.467, 6.91, 16.324], [1.593, 0.749, 24.264], [8.142, 5.983, 24.629], [9.508, 2.493, 23.158], [3.95, 0.944, 19.015], [5.696, 2.492, 24.683], [2.888, 9.5, 24.634], [3.944, 3.875, 18.838], [9.128, 7.907, 18.956], [7.773, 4.294, 20.551], [0.124, 9.427, 19.322], [0.029, 2.444, 19.254], [1.528, 2.508, 20.756], [1.513, 9.548, 20.795], [7.936, 0.7, 20.57], [2.844, 4.247, 22.67], [2.894, 5.999, 24.624], [2.891, 2.502, 24.632], [9.51, 5.993, 23.157], [6.424, 8.07, 18.755], [6.85, 5.764, 16.456], [3.583, 6.004, 20.917], [9.506, 9.496, 23.161], [6.842, 0.739, 24.261], [6.507, 0.793, 18.932], [5.7, 5.992, 24.68], [4.26, 5.996, 23.152], [9.231, 5.991, 20.925], [0.122, 4.244, 22.872], [1.243, 0.77, 18.977], [1.131, 4.503, 19.291], [1.598, 4.246, 24.258], [4.256, 9.496, 23.159], [5.695, 9.492, 24.687], [2.843, 0.753, 22.677], [0.048, 0.433, 15.826], [9.117, 4.128, 19.072], [5.761, 1.783, 15.659], [8.711, 7.027, 15.364], [4.689, 9.084, 13.951], [1.105, 7.348, 19.567], [6.049, 4.993, 14.308], [6.751, 2.502, 20.924], [7.842, 9.586, 17.792], [2.144, 8.472, 13.118], [8.229, 3.78, 16.882], [10.332, 6.445, 13.675], [2.834, 6.342, 14.137], [8.673, 9.629, 15.815], [5.347, 6.03, 18.118], [2.617, 9.998, 15.243], [10.41, 9.897, 13.432], [9.299, 0.895, 12.009], [10.488, 7.947, 9.258], [3.442, 8.81, 9.225], [3.826, 1.478, 16.418], [6.998, 0.103, 14.577], [9.245, 0.515, 19.016], [6.716, 9.528, 20.76]]}, "structure_after_r2SCAN": {"cell_angstrom": [10.5, 10.5, 30.0], "elements": "O O Si O O Si O O O O Si Si O Si O O Si Si Si O Si O O O Si Si O O O O Si Si O O O O Si O O O O O Si O Si Si O Si O O O O Si O O O O O O O O Si O Si Si Si O O Si O O O O O Hf O O O O O O Hf Hf Hf Hf O Hf Hf O O O O O O O Hf O Hf O O O O O O Hf O Hf Hf O O Hf O Hf O O O O O Hf Hf Hf O O Hf O O O Hf O O O Hf Hf O O Hf O O O O Hf Hf O O La O O La O O Na O Na O La O Na O La O O Na Na Na La La O O", "tags": "100111001101111001110010100101000110100000010100001100010110011111110101211221212111122111112222212112211222112221221111111122221112212212112222111111111111111111111111", "positions_angstrom": [[1.417, 5.827, 11.482], [4.109, 6.675, 7.44], [1.584, 4.051, 7.963], [0.129, 3.618, 13.491], [9.183, 5.466, 11.302], [2.419, 4.651, 10.976], [2.352, 7.379, 5.686], [8.678, 5.124, 7.58], [5.054, 2.826, 9.439], [8.697, 3.482, 9.634], [1.629, 8.667, 6.407], [10.418, 6.282, 12.049], [6.921, 0.305, 12.226], [2.113, 0.722, 11.346], [8.546, 2.991, 12.093], [1.655, 8.47, 8.033], [7.398, 9.168, 8.496], [6.365, 9.942, 11.036], [3.102, 9.554, 13.569], [6.933, 7.997, 13.74], [3.836, 0.393, 6.264], [2.869, 3.189, 7.495], [5.649, 8.538, 11.43], [0.127, 3.354, 7.798], [5.527, 7.844, 12.97], [7.943, 5.652, 6.216], [7.91, 9.407, 5.396], [1.042, 1.744, 11.983], [6.96, 10.434, 7.576], [1.274, 9.887, 10.913], [5.672, 6.67, 7.859], [6.789, 10.482, 5.955], [5.194, 10.15, 5.714], [2.93, 1.353, 10.108], [5.289, 0.212, 10.043], [5.534, 3.272, 6.621], [0.702, 8.978, 12.229], [0.074, 8.82, 5.919], [6.182, 8.06, 8.555], [6.534, 6.389, 6.528], [7.602, 4.289, 5.343], [2.514, 9.981, 6.013], [3.943, 3.288, 6.265], [8.229, 4.453, 14.268], [9.007, 8.393, 6.122], [9.042, 3.231, 13.646], [3.984, 0.674, 7.87], [2.973, 6.073, 6.434], [8.116, 2.613, 7.246], [3.692, 1.853, 5.511], [2.549, 3.724, 12.312], [1.732, 4.158, 9.586], [9.042, 3.619, 8.094], [3.614, 4.779, 5.611], [7.008, 1.477, 5.31], [3.97, 4.977, 10.557], [8.846, 6.849, 5.569], [4.764, 6.477, 12.97], [2.09, 2.168, 14.509], [8.65, 8.45, 7.72], [5.913, 5.393, 8.827], [4.363, 1.338, 9.336], [3.177, 0.284, 12.492], [1.491, 2.803, 13.192], [8.247, 4.157, 11.034], [5.361, 4.369, 9.981], [10.382, 7.818, 11.411], [6.623, 4.376, 11.02], [7.038, 2.917, 6.08], [7.675, 9.616, 10.005], [1.665, 5.462, 7.185], [8.788, 1.828, 14.408], [0.395, 5.853, 24.328], [4.609, 9.705, 16.757], [2.714, 3.995, 20.079], [8.036, 7.594, 22.319], [5.315, 0.598, 22.514], [9.642, 5.627, 16.79], [8.08, 2.342, 24.274], [3.997, 9.392, 20.63], [0.39, 2.353, 24.333], [5.191, 9.492, 18.888], [2.674, 7.704, 20.252], [10.163, 5.819, 18.679], [2.927, 8.501, 16.655], [0.388, 9.355, 24.334], [6.788, 4.093, 23.901], [7.714, 7.622, 20.134], [9.219, 9.317, 20.691], [10.157, 2.3, 16.933], [3.651, 8.016, 18.508], [6.637, 5.871, 20.084], [8.036, 4.091, 22.316], [8.08, 9.339, 24.279], [5.315, 4.098, 22.511], [1.538, 7.604, 23.905], [0.065, 0.601, 22.517], [2.539, 0.652, 20.196], [2.785, 7.61, 22.318], [4.0, 2.376, 20.708], [0.945, 8.955, 17.076], [8.035, 0.59, 22.321], [5.315, 7.602, 22.513], [9.255, 2.221, 20.622], [5.343, 2.305, 19.147], [0.063, 7.603, 22.518], [4.2, 2.349, 22.8], [6.786, 7.594, 23.904], [6.513, 3.779, 18.419], [3.4, 6.805, 16.006], [1.536, 0.603, 23.908], [8.085, 5.838, 24.274], [9.451, 2.348, 22.802], [3.924, 0.778, 18.698], [5.639, 2.347, 24.328], [2.831, 9.355, 24.278], [3.854, 3.641, 18.438], [9.085, 7.752, 18.599], [7.7, 4.173, 20.225], [0.085, 9.268, 18.988], [-0.006, 2.33, 18.935], [1.489, 2.358, 20.412], [1.47, 9.406, 20.442], [7.907, 0.566, 20.227], [2.786, 4.101, 22.315], [2.836, 5.853, 24.269], [2.833, 2.356, 24.277], [9.453, 5.847, 22.802], [6.382, 7.926, 18.415], [6.762, 5.664, 16.21], [3.542, 5.847, 20.519], [9.449, 9.35, 22.805], [6.784, 0.593, 23.905], [6.492, 0.662, 18.592], [5.642, 5.847, 24.325], [4.203, 5.85, 22.796], [9.17, 5.858, 20.58], [0.065, 4.098, 22.517], [1.224, 0.638, 18.593], [1.088, 4.352, 18.951], [1.54, 4.101, 23.903], [4.198, 9.351, 22.804], [5.638, 9.346, 24.332], [2.786, 0.607, 22.322], [-0.002, 0.352, 15.649], [9.061, 3.982, 18.768], [5.649, 1.854, 15.578], [8.614, 6.985, 15.228], [4.622, 9.056, 13.745], [1.062, 7.191, 19.249], [5.965, 4.987, 14.096], [6.707, 2.356, 20.596], [7.816, 9.448, 17.569], [2.125, 8.419, 12.883], [8.12, 3.656, 16.594], [10.339, 6.476, 13.605], [2.654, 6.258, 13.911], [8.575, 9.552, 15.595], [5.244, 5.902, 17.833], [2.532, 9.938, 15.025], [10.403, 9.875, 13.236], [9.15, 0.782, 11.955], [10.436, 8.199, 9.235], [3.367, 8.732, 9.41], [3.677, 1.455, 16.272], [6.805, 0.023, 14.57], [9.222, 0.367, 18.663], [6.673, 9.396, 20.41]]}, "run_times": ["melt and quench of 2 cells with the learned potential PET-MAD, 64 runs (168 atoms): 3,001 to 10,819 s each on 4 vCPUs (AMD EPYC, Intel Xeon).", "r²SCAN relaxation, 126 runs (168 atoms): 140 to 1,086 s each on 16 vCPUs (AMD EPYC, Intel Xeon).", "HSE06 single point, 4 runs (168 atoms): 629 to 934 s each on 16 vCPUs (AMD EPYC, Intel Xeon)."]}